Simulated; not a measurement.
{"title": "HCl splitting its H–Cl bond, from starts over AlF₃ and O, on fluorinated α-Al₂O₃(0001), with 15.3 bridging F per nm²", "sort": "a cation's further halogenation", "process": "chemical etching, by neutral molecules or atoms in a vacuum, with no ions, light or solvent", "equation": "*AlF₃ + HCl(g) → *AlF₃–Cl + H (on 1 O)", "notation": "A star marks an atom that is bound to the rest of the solid, a dot a dangling bond, and (g) one molecule or atom in the gas. A cation is written with every halogen that touches it, shared ones included, and without its other anions, so that isn't its valence.", "surface": "fluorinated α-Al₂O₃(0001), with 15.3 bridging F per nm².", "molecules": ["HCl, hydrogen chloride"], "series": [{"series": "A molecule parts over two of the surface's atoms (the proton's relay: none; the surface: fluorinated α-Al₂O₃(0001), with 15.3 bridging F per nm²; the site: 1; the cation's halogens: F₃; the atoms to which its halves are drawn: Al and O)", "what_changes": "the etchant", "here": "HCl"}, {"series": "A molecule parts over two of the surface's atoms (the etchant: HCl; the proton's relay: none; the cation's halogens: F₃; the atoms to which its halves are drawn: a cation and O)", "what_changes": "the surface and its site", "here": "fluorinated α-Al₂O₃(0001), with 15.3 bridging F per nm²; site 1, Al and O"}], "method": {"slab": "The slab was cut from the bulk crystal, with 4 Al–O₃–Al layers, of which the lowest is held. Each outer Al and its three O were replaced by three F. Its back has the same ending, which is held too. For this record DFT relaxed all but the 28 held atoms of the slab's 126 (Al₄₂O₄₂F₄₂), in a periodic cell of 12.58 by 12.58 Å at 120° (1.37 nm²) that is 22.5 Å high.", "dft": "Plane-wave PAW DFT, with a cutoff of 570 eV (around which the plane waves fade out), the Γ point alone, Gaussian smearing of 0.01 eV and a dipole correction. Each gas is one molecule in a box, at the same cutoff. Structures were converged on r²SCAN+rVV10's own forces, to 0.03 eV/Å unless a doubt says otherwise, by our optimiser, in which a learned potential only chooses the next point. Each energy is then a single point with a search for lower electronic states, magnetic ones included. The values in HSE06-D3(BJ), rev-vdW-DF2, RPBE and ωB97M-V are such single points on r²SCAN+rVV10's structures, and not those methods' own minima or saddles. RPBE has no dispersion term, so can put a state that dispersion binds, as it does a large adsorbed molecule, far too high.", "search": "Paths were searched with the potential PET-MAD (PET-MAD-S 1.6, learned from r²SCAN without spin), with D3(BJ) added. From 3 choices of reacting atoms it relaxed 96 poses with the bonds half made, tried to climb from 2 of them to saddles, and drove the bonds from 10 other starts, and found 6 paths, repeats included. 2 of the lowest paths were then tried in DFT. Each saddle has a negative curvature in DFT, and was followed down on both sides. A lower path, or another reaction altogether, may exist. Any barrier between the gas and the path's start wasn't searched for in DFT. Beside those counts, a second search from 22 new starts, with another learned potential, offered DFT one further path. ", "zero_point_terms": "They are harmonic, from the vibrations of 13 atoms at and around the reacting bonds, with all the others held.", "warnings": "The optimiser's points go through the program's interface for dynamics, which can warn of a trajectory's energy whenever the search jumps to an unrelated structure. A real change of electronic state at a given structure shows against its single point, and is then listed as a doubt."}, "known_errors": ["This sort of step hasn't been checked against measurements. Where 17 saddles from the same search were set against experiments, mostly for small molecules on silicon and metals, r²SCAN+rVV10's energy from the gas was off by 0.38 eV on average (70% of their mean size), and too low in 16.", "In a random 44 steps with a whole barrier, a harder search from another seed moved that by a mean 0.04 eV (3%), and lowered no highest saddle by over 0.05 eV, but in two it found only a barrier 0.3 or 0.5 eV (5 or 48%) higher. Of eight with a partial or stray path, it lowered one by 1.05 eV (75% of those barriers' mean). Of 11 with no barrier, it gave a saddle in one. ", "Energies are electronic ones, extrapolated to no smearing, with no zero-point, thermal or entropy terms and no spin–orbit coupling. They hold for this slab and coverage, and the slab's size wasn't varied for this case."], "doubts": ["Some of these results are doubtful; see the notes after them."], "reacting_bonds": {"mechanism_searched": "The molecule's Cl goes to Al. Its H is drawn towards O, but may end elsewhere.", "site_and_mechanism": "over two bonded atoms", "bonds_to_form": ["Al99–Cl127"], "bonds_to_break": ["Cl127–H128"], "pairs_that_the_search_drew_together": ["O89–H128"], "bonds_free_to_break_or_stay": ["Al99–O89"]}, "outcome": "Two saddles were found on the path. At the path's end Al99 is bonded to halogens alone, and so has left the lattice. On the way other bonds change, and later change back (in intermediate 1, F126–H128 formed, and Al98–F126 parted). A proton is held on the way by the surface's own F, so the surface helps this path as a base or a relay would. ", "values": [{"quantity": "barrier", "definition": "The energy of saddle 2 less that of the path's start. It's the path's largest rise from a minimum to a later saddle.", "eV": {"r²SCAN+rVV10": 2.54, "HSE06-D3(BJ)": 2.64, "rev-vdW-DF2": 2.36, "RPBE": 2.3, "ωB97M-V": 2.52}, "agreement": "The slab's 4 methods with dispersion span 0.28 eV, or 11% of r²SCAN+rVV10's value.", "zero_point_term_to_add_eV": {"r²SCAN+rVV10": 0.02}}, {"quantity": "saddle's energy from the gas", "definition": "The energy of saddle 2 less that of the reactants apart. It's negative where the saddle lies below the gas's level.", "eV": {"r²SCAN+rVV10": 2.39, "HSE06-D3(BJ)": 2.47, "rev-vdW-DF2": 2.24, "RPBE": 2.35, "ωB97M-V": 2.38}, "agreement": "The slab's 4 methods with dispersion agree on the sign, and span 0.23 eV, or 10% of r²SCAN+rVV10's value. RPBE, without dispersion, has the same sign as r²SCAN+rVV10.", "zero_point_term_to_add_eV": {"r²SCAN+rVV10": 0.05}}, {"quantity": "reverse barrier", "definition": "The energy of saddle 2 less that of the path's end. It's the largest such rise on the way back from the path's end.", "eV": {"r²SCAN+rVV10": 1.88, "HSE06-D3(BJ)": 1.88, "rev-vdW-DF2": 1.78, "RPBE": 1.84, "ωB97M-V": 1.86}, "agreement": "The slab's 4 methods with dispersion span 0.10 eV, or 5% of r²SCAN+rVV10's value.", "zero_point_term_to_add_eV": {"r²SCAN+rVV10": -0.1}}, {"quantity": "largest rise", "definition": "Each method's own largest rise from one state to a later one, between the reactants and the products, among the states that it calculated. In r²SCAN+rVV10 it's from the path's start to saddle 2.", "eV": {"r²SCAN+rVV10": 2.54, "HSE06-D3(BJ)": 2.64, "rev-vdW-DF2": 2.36, "RPBE": 2.35, "ωB97M-V": 2.52}, "agreement": "The slab's 4 methods with dispersion span 0.28 eV, or 11% of r²SCAN+rVV10's value.", "zero_point_term_to_add_eV": {"r²SCAN+rVV10": 0.02}}, {"quantity": "adsorption energy", "definition": "The energy of the path's start less that of the reactants apart. It's negative where the gas binds, before it reacts. Only places near the reacting sites were searched.", "eV": {"r²SCAN+rVV10": -0.14, "HSE06-D3(BJ)": -0.17, "rev-vdW-DF2": -0.12, "RPBE": 0.05, "ωB97M-V": -0.14}, "agreement": "The slab's 4 methods with dispersion agree on the sign, and span 0.05 eV, or 36% of r²SCAN+rVV10's value. RPBE, without dispersion, has the opposite sign to r²SCAN+rVV10.", "zero_point_term_to_add_eV": {"r²SCAN+rVV10": 0.03}}, {"quantity": "reaction energy", "definition": "The energy of the path's end less that of the reactants apart. It's negative where the step releases energy. The product is the minimum in which this path ends, and may not be the lowest.", "eV": {"r²SCAN+rVV10": 0.51, "HSE06-D3(BJ)": 0.58, "rev-vdW-DF2": 0.46, "RPBE": 0.52, "ωB97M-V": 0.52}, "agreement": "The slab's 4 methods with dispersion agree on the sign, and span 0.12 eV, or 24% of r²SCAN+rVV10's value. RPBE, without dispersion, has the same sign as r²SCAN+rVV10.", "zero_point_term_to_add_eV": {"r²SCAN+rVV10": 0.15}}], "rate_constants": {"about": "log₁₀ of rates in s⁻¹ over one saddle at one site, by harmonic transition-state theory. Each takes its method's energies, and r²SCAN+rVV10's quantum vibrations of the atoms that the zero-point terms cover, with those under 50 cm⁻¹ raised to that. The spread is that of the methods with dispersion. It isn't the whole error, since tunnelling, other paths, anharmonic motion and the other atoms' entropy are left out. None is given where a barrier is too low for the theory, or from a molecule that the method binds by under 3kT. They haven't been checked against measurements, and aren't rates of growth or etching.", "tables": [{"of": "From the gas over saddle 2. It's for a free site and an ideal gas at 1 Torr, and holds while adsorbed molecules mostly desorb again. None is given where they would mostly fill the site.", "rates": [{"celsius": 25, "log10_per_second": {"r²SCAN+rVV10": -37.8, "HSE06-D3(BJ)": -39.0, "rev-vdW-DF2": -35.2, "RPBE": -37.1, "ωB97M-V": -37.5}, "spread_in_decades": 3.8}, {"celsius": 250, "log10_per_second": {"r²SCAN+rVV10": -19.9, "HSE06-D3(BJ)": -20.6, "rev-vdW-DF2": -18.4, "RPBE": -19.5, "ωB97M-V": -19.7}, "spread_in_decades": 2.2}, {"celsius": 600, "log10_per_second": {"r²SCAN+rVV10": -10.3, "HSE06-D3(BJ)": -10.7, "rev-vdW-DF2": -9.4, "RPBE": -10.0, "ωB97M-V": -10.2}, "spread_in_decades": 1.3}]}, {"of": "From the path's start over saddle 2. The molecule can desorb instead, so this doesn't rank gases by how readily they react.", "rates": [{"celsius": 25, "log10_per_second": {"r²SCAN+rVV10": -31.0, "HSE06-D3(BJ)": -32.7, "rev-vdW-DF2": -28.0, "RPBE": null, "ωB97M-V": -30.6}, "spread_in_decades": 4.7}, {"celsius": 250, "log10_per_second": {"r²SCAN+rVV10": null, "HSE06-D3(BJ)": -13.3, "rev-vdW-DF2": null, "RPBE": null, "ωB97M-V": null}}]}, {"of": "Backwards from the path's end over saddle 2.", "rates": [{"celsius": 25, "log10_per_second": {"r²SCAN+rVV10": -17.2, "HSE06-D3(BJ)": -17.2, "rev-vdW-DF2": -15.5, "RPBE": -16.4, "ωB97M-V": -16.9}, "spread_in_decades": 1.7}, {"celsius": 250, "log10_per_second": {"r²SCAN+rVV10": -4.1, "HSE06-D3(BJ)": -4.1, "rev-vdW-DF2": -3.1, "RPBE": -3.6, "ωB97M-V": -3.9}, "spread_in_decades": 1.0}, {"celsius": 600, "log10_per_second": {"r²SCAN+rVV10": 3.0, "HSE06-D3(BJ)": 2.9, "rev-vdW-DF2": 3.5, "RPBE": 3.2, "ωB97M-V": 3.1}, "spread_in_decades": 0.6}]}]}, "notes": ["Where two minima follow each other on the path, the saddle between them wasn't located. They can differ in conformation or in bonding.", "No saddle was located between the path's start and intermediate 1. But a chain of 24 DFT points joins them, in steps of at most 0.45 Å for an atom and 0.15 Å for a bond, and in r²SCAN+rVV10 its top lies at +2.34 eV, against +2.39 eV for saddle 2.", "A separate search over sites and conformers found no product of this equation alone that lies more than 0.05 eV below this path's."], "states": {"about": "All of these are r²SCAN+rVV10's, unless a key names another method. An atom's number is its place in the cell, and a bonded neighbour is any atom within about 1.3 times the sum of the covalent radii, which at a saddle can be a mere contact. Energies count from the surface before the step, with any arriving gas far away. An imaginary wavenumber is from DFT's curvature along a direction that the optimiser's model gave, so its size is a lower limit. Stiff vibrations are the harmonic ones above 1300 cm⁻¹, of the atoms around the reacting bonds alone. A slab's gap and edges are those of the whole thin slab at its k-points, surface states and underside included, so they aren't the material's own. Where a molecule has no bound empty level, its LUMO is a state of its box. The dipole is the whole cell's, and is positive where its positive end is on top.", "in_order": [{"state": "the surface before the step", "is": "a minimum", "lengths_Å": {"Al99–O89": 1.92}, "bonded_neighbours_Å": {"O89": "Al68 1.84, Al98 1.88, Al99 1.92, Al60 2.00", "Al99": "F106 1.76, F123 1.76, F110 1.76, O86 1.92, O89 1.92, O81 1.92"}, "bader_charges_e": {"O89": -1.73, "Al99": 2.62}, "gap_eV": {"r²SCAN+rVV10": 7.71, "HSE06-D3(BJ)": 8.7}, "band_edges_from_the_vacuum_eV": {"r²SCAN+rVV10": {"highest_filled": -9.32, "lowest_empty": -1.61}, "HSE06-D3(BJ)": {"highest_filled": -10.19, "lowest_empty": -1.5}}, "dipole_e_Å": -0.04}, {"state": "the arriving gas", "is": "a molecule of HCl", "lengths_Å": {"Cl127–H128": 1.28}, "stiff_vibrations_per_cm": [2973], "bonded_neighbours_Å": {"Cl127": "H128 1.28", "H128": "Cl127 1.28"}, "bader_charges_e": {"Cl127": -0.29, "H128": 0.29}, "homo_lumo_gap_eV": {"r²SCAN+rVV10": 7.77, "HSE06-D3(BJ)": 8.29}}, {"state": "the path's start", "is": "a minimum", "energy_eV": -0.14, "lengths_Å": {"Al99–Cl127": 4.17, "Cl127–H128": 1.28, "O89–H128": 4.11, "Al99–O89": 1.92}, "stiff_vibrations_per_cm": [2939], "bonded_neighbours_Å": {"O89": "Al68 1.84, Al98 1.88, Al99 1.92, Al60 2.00", "Al99": "F110 1.76, F106 1.76, F123 1.76, O81 1.92, O86 1.92, O89 1.92", "Cl127": "H128 1.28", "H128": "Cl127 1.28"}, "bader_charges_e": {"O89": -1.73, "Al99": 2.62, "Cl127": -0.3, "H128": 0.31, "sum over the atoms from the gas": 0.01}, "gap_eV": {"r²SCAN+rVV10": 6.47, "HSE06-D3(BJ)": 7.3}, "dipole_e_Å": -0.24}, {"state": "intermediate 1", "is": "a minimum", "energy_eV": 2.33, "lengths_Å": {"Al99–Cl127": 2.18, "Cl127–H128": 1.78, "O89–H128": 3.47, "Al99–O89": 3.0}, "other_bonds_since_the_reactants": "F126–H128 formed, and O81–Al99, O86–Al99 and Al98–F126 parted"}, {"state": "saddle 1", "is": "a saddle", "energy_eV": 2.38, "lengths_Å": {"Al99–Cl127": 2.1, "Cl127–H128": 2.57, "O89–H128": 3.64, "Al99–O89": 3.17}, "angles_deg": {"H128–Cl127–Al99": 77, "O89–Al99–Cl127": 132}, "imaginary_wavenumber_per_cm": 167, "stiff_vibrations_per_cm": [3578], "bonded_neighbours_Å": {"O89": "Al98 1.74, Al68 1.77, Al60 1.91", "Al99": "F110 1.69, F106 1.70, F123 1.71, Cl127 2.10", "Cl127": "Al99 2.10", "H128": "F126 0.95"}, "bader_charges_e": {"O89": -1.71, "Al99": 2.6, "Cl127": -0.8, "H128": 0.78, "sum over the atoms from the gas": -0.02}, "gap_eV": {"r²SCAN+rVV10": 6.0, "HSE06-D3(BJ)": 7.02}, "dipole_e_Å": 0.56, "other_bonds_since_the_reactants": "F126–H128 formed, and O81–Al99, O86–Al99 and Al98–F126 parted"}, {"state": "intermediate 2", "is": "a minimum", "energy_eV": 2.06, "lengths_Å": {"Al99–Cl127": 2.06, "Cl127–H128": 4.14, "O89–H128": 3.12, "Al99–O89": 3.3}, "other_bonds_since_the_reactants": "F126–H128 formed, and O81–Al99, O86–Al99 and Al98–F126 parted"}, {"state": "saddle 2", "is": "a saddle", "energy_eV": 2.39, "lengths_Å": {"Al99–Cl127": 2.06, "Cl127–H128": 4.22, "O89–H128": 1.72, "Al99–O89": 3.27}, "angles_deg": {"H128–Cl127–Al99": 37, "O89–Al99–Cl127": 148}, "imaginary_wavenumber_per_cm": 376, "stiff_vibrations_per_cm": [2674], "bonded_neighbours_Å": {"O89": "Al98 1.77, Al68 1.80, Al60 2.02", "Al99": "F110 1.70, F123 1.72, F106 1.73, Cl127 2.06", "Cl127": "Al99 2.06", "H128": "F126 1.00"}, "bader_charges_e": {"O89": -1.67, "Al99": 2.59, "Cl127": -0.81, "H128": 0.74, "sum over the atoms from the gas": -0.07}, "gap_eV": {"r²SCAN+rVV10": 6.69, "HSE06-D3(BJ)": 7.75}, "dipole_e_Å": 0.18, "other_bonds_since_the_reactants": "F126–H128 formed, and O81–Al99, O86–Al99 and Al98–F126 parted"}, {"state": "the path's end", "is": "a minimum", "energy_eV": 0.51, "lengths_Å": {"Al99–Cl127": 2.05, "Cl127–H128": 4.4, "O89–H128": 0.97, "Al99–O89": 3.33}, "stiff_vibrations_per_cm": [3571], "bonded_neighbours_Å": {"O89": "H128 0.97, Al68 1.88, Al98 1.90, Al60 2.07", "Al99": "F110 1.70, F123 1.72, F106 1.74, Cl127 2.05", "Cl127": "Al99 2.05", "H128": "O89 0.97"}, "bader_charges_e": {"O89": -1.52, "Al99": 2.59, "Cl127": -0.8, "H128": 0.63, "sum over the atoms from the gas": -0.18}, "gap_eV": {"r²SCAN+rVV10": 6.87, "HSE06-D3(BJ)": 7.91}, "dipole_e_Å": 0.15, "other_bonds_since_the_reactants": "O81–Al99 and O86–Al99 parted"}]}, "structures": {"about": "Positions in Å of the reacting groups and the atoms that hold them, with the vacuum along +z. The minima and saddles are r²SCAN+rVV10's. The slab is periodic in its plane, so two bonded atoms may be printed a cell apart.", "the path's start": "Al60 3.59 3.11 8.88; Al68 4.49 5.71 9.42; O81 3.87 1.67 10.24; O86 2.21 3.59 10.24; O89 4.71 4.07 10.24; Al98 6.29 3.63 11.15; Al99 3.59 3.11 11.48; F106 3.11 4.59 12.30; F110 2.56 1.96 12.31; F123 5.11 2.80 12.31; F126 6.16 5.07 12.32; Cl127 4.51 4.51 15.30; H128 5.11 4.92 14.25", "saddle 1": "Al60 3.58 3.11 9.12; Al68 4.50 5.70 9.40; O81 3.89 1.61 10.20; O86 2.14 3.62 10.19; O89 4.78 4.14 10.19; Al98 6.22 3.50 10.94; Al99 3.66 3.18 13.00; F106 3.17 4.67 12.34; F110 2.57 1.98 12.52; F123 5.17 2.78 12.31; F126 6.10 5.21 12.70; Cl127 4.18 3.70 14.96; H128 5.67 5.24 13.55", "saddle 2": "Al60 3.57 3.11 9.12; Al68 4.49 5.73 9.37; O81 3.90 1.62 10.20; O86 2.15 3.63 10.19; O89 4.78 4.22 10.31; Al98 6.24 3.49 10.99; Al99 3.59 3.05 13.12; F106 3.17 4.59 12.44; F110 2.51 1.96 12.41; F123 5.13 2.79 12.39; F126 5.82 5.22 12.36; Cl127 3.66 3.04 15.18; H128 5.02 5.11 11.76", "the path's end": "Al60 3.55 3.06 9.02; Al68 4.51 5.77 9.35; O81 3.89 1.63 10.18; O86 2.17 3.64 10.17; O89 4.77 4.16 10.28; Al98 6.34 3.60 11.19; Al99 3.60 3.05 13.20; F106 3.20 4.53 12.39; F110 2.54 1.96 12.44; F123 5.12 2.78 12.43; F126 6.16 5.05 12.33; Cl127 3.61 3.09 15.25; H128 4.16 4.24 11.03"}, "notes_on_the_results": {"doubts": ["Another proposed path, which might be lower, came to nothing in DFT. The path has a hump, at which no saddle was found.", "On this path Al99 moves by 1.7 Å and parts from O86, O89 and O81, so the values include pulling it from its site. The molecule may split more easily in another way."]}, "run_times": ["search for the step's paths with the learned potential PET-MAD and D3(BJ), 2 runs (128 atoms): 1,171 to 5,972 s each on 16 vCPUs (AMD EPYC, Intel Xeon).", "starts for a second search with the learned potential PET-MAD and D3(BJ) (128 atoms): 209 s on 8 vCPUs (Intel Xeon).", "searches for saddles and their ends with a learned potential, and not DFT (128 atoms): 31 s on one shared H100.", "single points on a second search's paths with the learned potential PET-MAD and D3(BJ) (128 atoms): 39 s on 4 vCPUs (Intel Xeon).", "r²SCAN+rVV10 relaxation, with the learned potential PET-MAD choosing the steps, 5 runs (126 to 128 atoms): 37 to 89 s each on 16 vCPUs (AMD EPYC, Intel Xeon, Intel Xeon 6975P-C).", "r²SCAN+rVV10 single point, with a search for lower electronic states, 14 runs (126 to 128 atoms): 56 to 133 s each on 16 vCPUs (AMD EPYC, AMD EPYC 9755, Intel Xeon 6975P-C, Intel Xeon Platinum 8488C).", "r²SCAN+rVV10 relaxation of a molecule in the DFT code, with the learned potential PET-MAD choosing the steps (2 atoms): 14 s on 8 vCPUs (AMD EPYC).", "r²SCAN+rVV10 single point of a molecule in the DFT code, with a search for lower electronic states (2 atoms): 14 s on 8 vCPUs (AMD EPYC).", "r²SCAN+rVV10 search for saddles and their ends in the DFT code, with the learned potential PET-MAD choosing the steps (128 atoms): 6,236 s on 16 vCPUs (Intel Xeon).", "search for the lowest product with the learned potential PET-MAD and D3(BJ) (128 atoms): 405 s on 16 vCPUs (AMD EPYC).", "rev-vdW-DF2 single point of a molecule in the DFT code, with a search for lower electronic states (2 atoms): 11 s on 8 vCPUs (AMD EPYC).", "RPBE single point of a molecule in the DFT code, with a search for lower electronic states (2 atoms): 6 s on 8 vCPUs (AMD EPYC).", "HSE06-D3(BJ) single point of a molecule in the DFT code, with a search for lower electronic states (2 atoms): 11 s on 8 vCPUs (AMD EPYC).", "ωB97M-V single point of a molecule in the DFT code, with a search for lower electronic states (2 atoms): 27 s on 8 vCPUs (AMD EPYC).", "rev-vdW-DF2 single point, with a search for lower electronic states (126 atoms): 29 s on 16 vCPUs (AMD EPYC).", "RPBE single point, with a search for lower electronic states (126 atoms): 35 s on 16 vCPUs (AMD EPYC).", "HSE06-D3(BJ) single point, with a search for lower electronic states (126 atoms): 12 s on one H200.", "ωB97M-V single point, with a search for lower electronic states (126 atoms): 18 s on one H200.", "rev-vdW-DF2 single points on 3 structures in the DFT code, with a search for lower electronic states (128 atoms): 101 s on 16 vCPUs (AMD EPYC).", "RPBE single points on 3 structures in the DFT code, with a search for lower electronic states (128 atoms): 281 s on 16 vCPUs (Intel Xeon).", "HSE06-D3(BJ) single points on 3 structures in the DFT code, with a search for lower electronic states (128 atoms): 1,105 s on 16 vCPUs (Intel Xeon).", "ωB97M-V single points on 3 structures in the DFT code, with a search for lower electronic states (128 atoms): 1,895 s on 16 vCPUs (AMD EPYC).", "r²SCAN+rVV10 force constants by finite differences in the DFT code, 9 runs (126 to 128 atoms): 396 to 1,433 s each on 16 vCPUs (AMD EPYC, AMD EPYC 9755).", "r²SCAN+rVV10 force constants by finite differences in the DFT code (2 atoms): 23 s on 8 vCPUs (AMD EPYC).", "r²SCAN+rVV10 search for a saddle and its ends in the DFT code, with the learned potential PET-MAD choosing the steps, 2 runs (128 atoms): 422 to 504 s each on 16 vCPUs (AMD EPYC 9755).", "r²SCAN+rVV10 chain of points between two minima in the DFT code, with the learned potential PET-MAD choosing the steps, 2 runs (128 atoms): 845 to 1,902 s each on 16 vCPUs (AMD EPYC 9755).", "rev-vdW-DF2 single points on 4 structures in the DFT code, with a search for lower electronic states (128 atoms): 357 s on 16 vCPUs (AMD EPYC 9755).", "RPBE single points on 4 structures in the DFT code, with a search for lower electronic states (128 atoms): 202 s on 16 vCPUs (AMD EPYC 9755).", "HSE06-D3(BJ) single points on 4 structures in the DFT code, with a search for lower electronic states (128 atoms): 66 s on one H100.", "ωB97M-V single points on 4 structures in the DFT code, with a search for lower electronic states (128 atoms): 104 s on one H100."]}